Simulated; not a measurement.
{"formula": "Na2PtO3", "space_group": "C2/c", "property": "Seebeck coefficient against doping and temperature", "of": {"carriers": "holes"}, "method": {"name": "Boltzmann equation at a constant relaxation time, on r²SCAN's bands with spin–orbit coupling", "program": "The DFT code and BoltzTraP2 26.3.1", "known_error": "In our only tests with gaps over 1 eV in r²SCAN, on three oxides and TiCoSb, whose gaps reach 2.2 eV, it fell short of all 14 measured coefficients, typically by a third. Our checks add no k-points between the lines that a note describes, so a value can occasionally be off by several times what they show, above all where many bands cross near an edge, as in a supercell."}, "notes": ["Each mass is that of one parabolic band with as many holes and the same conductivity or Seebeck coefficient.", "The values without an axis are for grains of all orientations side by side. In so low a symmetry the axes are the conductivity's principal ones, which are found anew at each doping and temperature.", "While one sign of carrier conducts, the coefficient depends on how the relaxation time changes with energy, and not on its length. The second set of values has scattering in proportion to the density of states, which in doped crystals missed measurements by more, nearly always falling short, and sometimes had the wrong sign.", "Doping only moves the Fermi level in the static crystal's bands, which is crude at 10²¹ per cm³. Phonon drag and polarons are left out, and whether the crystal can be so doped or so heated isn't calculated.", "The remaining notes are on the crystal's structure and ground state.", "A real form can lie above another if it is made at high pressure or temperature. DFT can also misrank two forms, as r²SCAN puts rutile above anatase, and hcp Co above bcc.", "In our tests on compounds of Rh, Ir, Pd, Pt or Au with oxygen or a halogen, the gap in r²SCAN was typically 30 to 50% narrower than HSE06's, which may itself be too wide."], "caution": "Some of these results are doubtful; see the notes after them.", "values": {"net_doping_per_cm3": [1e+18, 1e+19, 1e+20, 1e+21], "seebeck_coefficient_microvolt_per_K": {"300 K": [738, 540, 343, 158], "600 K": [802, 603, 405, 207], "900 K": [827, 629, 431, 231]}, "seebeck_coefficient_with_scattering_by_density_of_states_microvolt_per_K": {"300 K": [685, 487, 291, 113], "600 K": [765, 566, 368, 174], "900 K": [802, 604, 406, 208]}, "seebeck_coefficient_by_axis_microvolt_per_K": {"best conducting": {"300 K": [742, 543, 346, 159], "600 K": [802, 604, 405, 207], "900 K": [827, 629, 430, 230]}, "second": {"300 K": [738, 539, 343, 160], "600 K": [803, 604, 406, 208], "900 K": [828, 630, 432, 232]}, "third": {"300 K": [705, 507, 310, 131], "600 K": [781, 583, 385, 190], "900 K": [819, 622, 424, 226]}}, "conductivity_over_relaxation_time_1e18_per_ohm_m_s": {"300 K": [0.0097, 0.097, 0.96, 8.9], "600 K": [0.0073, 0.073, 0.72, 6.8], "900 K": [0.0054, 0.054, 0.54, 5.1]}, "conductivity_over_relaxation_time_by_axis_1e18_per_ohm_m_s": {"best conducting": {"300 K": [0.014, 0.14, 1.4, 13], "600 K": [0.011, 0.11, 1.1, 10], "900 K": [0.008, 0.079, 0.79, 7.4]}, "second": {"300 K": [0.014, 0.14, 1.4, 13], "600 K": [0.01, 0.1, 1.0, 9.7], "900 K": [0.0077, 0.077, 0.77, 7.3]}, "third": {"300 K": [0.0013, 0.013, 0.13, 1.0], "600 K": [0.00078, 0.0078, 0.077, 0.68], "900 K": [0.00054, 0.0054, 0.054, 0.5]}}, "undoped_seebeck_coefficient_microvolt_per_K": {"900 K": -262}, "undoped_seebeck_coefficient_with_scattering_by_density_of_states_microvolt_per_K": {"900 K": -726}, "undoped_seebeck_coefficient_by_axis_microvolt_per_K": {"best conducting": {"900 K": -240}, "second": {"900 K": -48}, "third": {"900 K": -923}}, "undoped_conductivity_over_relaxation_time_1e18_per_ohm_m_s": {"900 K": 0.00012}, "undoped_conductivity_over_relaxation_time_by_axis_1e18_per_ohm_m_s": {"best conducting": {"900 K": 0.00017}, "second": {"900 K": 0.00014}, "third": {"900 K": 5e-05}}, "undoped_carriers_of_each_sign_per_cm3": {"900 K": 8300000000000000.0}, "fermi_level_below_the_valence_band_top_eV": {"300 K": [-0.16, -0.1, -0.04, 0.04], "600 K": [-0.38, -0.26, -0.14, -0.01], "900 K": [-0.62, -0.44, -0.26, -0.07]}, "conductivity_mass_in_electron_masses": {"300 K": [2.9, 2.9, 2.9, 3.1], "600 K": [3.9, 3.9, 3.9, 4.1], "900 K": [5.2, 5.2, 5.2, 5.6]}, "seebeck_mass_in_electron_masses": {"300 K": [6.6, 6.6, 6.7, 6.6], "600 K": [5.4, 5.4, 5.4, 5.1], "900 K": [4.4, 4.4, 4.4, 4.2]}, "highest_power_factor_over_relaxation_time_1e10_W_per_m_K2_s": {"300 K": 22, "600 K": 29, "900 K": 27}, "doping_at_that_power_factor_per_cm3": {"300 K": 1e+21, "600 K": 1e+21, "900 K": 1e+21}, "seebeck_coefficient_at_that_power_factor_microvolt_per_K": {"300 K": 158, "600 K": 207, "900 K": 231}, "gap_of_these_bands_eV": 1.88}, "structure": {"cell": {"a": 5.432, "b": 9.411, "c": 10.655, "beta": 99.92}, "sites": [["Na", "4c", 0.25, 0.25, 0], ["Na", "4e", 0, 0.5848, 0.25], ["Na", "8f", 0.239, 0.4202, 0.4999], ["Pt", "4e", 0, 0.2506, 0.25], ["Pt", "4e", 0, 0.9176, 0.25], ["O", "8f", 0.1037, 0.0843, 0.1454], ["O", "8f", 0.1451, 0.2354, 0.6453], ["O", "8f", 0.1449, 0.4043, 0.1455]], "relaxed_in": "r²SCAN", "starting_structure": "a measured one from the Crystallography Open Database"}, "ground_state": {"method": "r²SCAN", "program": "dft", "energy_above_hull_meV_per_atom": 6, "magnetic_order": "none"}, "notes_on_the_results": {"notes": ["The bands have a gap of 1.88 eV, against a gap of 1.90 eV without spin–orbit coupling.", "Within 0.3 eV of their top, the valence bands have maxima at the zone-boundary point k = (0.5, 0.5, 0) (2 valleys), at the zone-boundary point k = (0, 1, 0) (one valley, 0.01 eV lower), at the zone-boundary point k = (0, 1, 0.5) (one valley, 0.04 eV lower), at the zone-boundary point k = (0.5, 0.5, −0.5) (2 valleys, 0.06 eV lower) and further off at other points. Here k is in the reciprocal axes of the conventional cell. Valleys with a barrier of under 15 meV between them count as one. Where two bands cross, the interpolation can make the crossing look like a valley.", "The sums count the calculated bands' states within 1.2 eV of the band edges, with BoltzTraP2's limit on the Fermi function's argument (fd._FD_XMAX) set to 60. For the second set, our script finds the mean squared velocity at each energy in bins of 0.005 meV, on up to eight randomly shifted k-meshes.", "BoltzTraP2 interpolated the bands from 515 k-points that symmetry leaves distinct, and misses further points near the edges by about 1 meV. The crystal's lattice planes lie up to 10.5 Å apart, so each k-point near a band edge was put on a line of 12 across the zone, at right angles to those planes. As a check, the sums were repeated with lines of half as many, and with a Fourier series that is smoother from one line to the next, each time with other random shifts. That changes the given tables of Seebeck coefficients and conductivities by 2% or less, with a coefficient's size taken as at least 86 μV/K and at most 500.", "The undoped values hang on the gap, and the coefficient above all on the assumption that electrons and holes have the same relaxation time. At 900 K they hold only for a perfect crystal, since a real one's defects can outnumber so few carriers. At 300 and 600 K so few carriers cross the gap that they aren't given.", "The highest power factor is sought among the dopings of 10¹⁷ to 10²¹ per cm³ that give the coefficient the carriers' own sign, and leave the Fermi level within 0.5 eV of the gap. At 300, 600 and 900 K it is still rising at one of those limits.", "The remaining notes are on the crystal's structure and ground state.", "The crystal lies 6 meV per atom above another structure of this formula, a measured one (COD 1539411) in space group Fddd."]}, "run_times": {"this_property": ["r²SCAN+SOC single point with band energies, 3 runs (24 atoms, 40 k-points): from 18 s (bands at 47 k-points) to 64 s (bands at 100 k-points) on 16 vCPUs (AMD EPYC), summing to 2.1 min.", "r²SCAN+SOC single point with band energies, 2 runs (24 atoms, 40 k-points, bands at 157 k-points): 1.9 to 4.5 min each on 16 vCPUs (Intel Xeon).", "BoltzTraP2, band interpolation and Boltzmann transport, 3 runs (24 atoms, 17 bands): from 17 s (260 irreducible k-points) to 27 s (515 irreducible k-points) on 4 vCPUs (AMD EPYC), summing to 67 s.", "BoltzTraP2, band interpolation and search for valleys (24 atoms, 17 bands, 207 irreducible k-points): 2 s on 4 vCPUs (Intel Xeon).", "Together these used 2.4 vCPU-hours."]}}